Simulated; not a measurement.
{"formula": "Ti7VN8", "space_group": "Fm-3m", "property": "thermal expansion", "method": {"name": "the quasi-harmonic approximation to first order (Grüneisen's relation), by finite displacements in r²SCAN", "program": "The DFT code for the forces and stresses, with our own scripts for the phonons and their sums", "known_error": "In our test of r²SCAN on 24 metals, mostly elements, the mean coefficient near 300 K was typically 10% from the measured one, and nine in ten were within 27%."}, "notes": ["The phonons are frozen waves at 3 special wavevectors, in supercells of up to 64 atoms, with the crystal pulled and pushed by up to 0.8%.", "The modes and the stiffness are kept as at 0 K, so above 300 K a real crystal's coefficient usually rises further than these do.", "The full quasi-harmonic approximation, which lets the crystal soften as it swells and here, as a simplification, takes each frequency as a straight line in the strain, is no surer than the first order.", "The listed modes are at the volume of 0 K, and their Grüneisen parameters are for pressure from all sides. A single mode's is less sure than a group's, above all at a low frequency.", "Left out are defects, melting and other changes of phase, and any anharmonicity beyond the modes' shift with strain.", "The spins are held in their order of 0 K at every temperature, so the change of volume as that order is lost, as in Invar, is left out too, as is their heat capacity.", "In our test of r²SCAN on magnetic metals, the mean coefficient was 1% too high for Fe, 18% too high for Co, 19% too low for Ni (against values from memory), and 2.4 times the measured one for Cr, which is near its Néel point.", "A mean coefficient is over the directions, and at one temperature unless a range is named. The bulk moduli are Reuss's bound. Those at 0 and 300 K are the static lattice's at those temperatures' volumes, so they have only the softening that comes from swelling. The modes are grouped by frequency, and their Grüneisen parameters are weighted by heat capacity. Those, the thermal pressures and any compliances are at the volume of 0 K with zero-point motion, and the mean coefficient is the thermal pressure over three times the modulus there.", "Wavevectors q are in the reciprocal axes of the conventional cell.", "The remaining notes are on the crystal's structure and ground state.", "r²SCAN can give a metal moments that are too large, or that the real one lacks, and can choose the wrong order."], "values": {"mean_linear_expansion_at_300_K_1e-6_per_K": 7.0, "mean_linear_expansion_by_temperature_1e-6_per_K": {"100 K": 2.3, "200 K": 5.3, "300 K": 7.0, "400 K": 7.9, "500 K": 8.4, "700 K": 8.8, "1000 K": 9.1, "1300 K": 9.3}, "mean_linear_expansion_from_300_to_1000_K_1e-6_per_K": 8.6, "fully_quasi_harmonic_expansion_at_300_K_1e-6_per_K": 7.2, "mean_gruneisen_parameter_at_300_K": 1.8, "mean_frequency_by_half_of_the_modes_cm-1": {"lower": 231, "upper": 543}, "gruneisen_parameter_by_half_of_the_modes": {"lower": 1.8, "upper": 1.8}, "part_of_mean_expansion_by_half_of_the_modes_1e-6_per_K": {"lower": 4.3, "upper": 2.7}, "thermal_pressure_at_300_K_MPa_per_K": 5.9, "zero_point_swelling_percent_of_volume": 0.75, "volume_at_300_K_Å3_per_atom": 9.54, "density_at_300_K_g_per_cm3": 5.42, "static_bulk_modulus_GPa": 288, "bulk_modulus_at_0_K_GPa": 281, "bulk_modulus_at_300_K_GPa": 277, "heat_capacity_at_constant_pressure_at_300_K_J_per_K_mol_atoms": 19.0, "specific_heat_at_300_K_J_per_g_K": 0.611, "electrons_part_of_heat_capacity_J_per_K_mol_atoms": 0.3, "calculated_wavevectors": [{"at": "q = (1/2, 0, 0)", "percent_of_zone": 25.0, "modes_as_cm-1_and_gruneisen_parameter": [[109, 0.4], [109, 0.4], [168, 3.9], [174, 3.29], [174, 3.29], [175, 3.81], [176, 2.33], [203, 1.91], [203, 1.91], [211, 1.74], [215, 2.51], [231, 1.54], [231, 0.96], [231, 0.96], [248, 1.85], [254, 1.8], [259, 1.26], [259, 1.26], [286, 1.48], [286, 1.48], [297, 1.68], [299, 1.41], [312, 1.53], [312, 1.53], [507, 2.13], [507, 2.13], [515, 2.05], [515, 2.05], [523, 1.92], [523, 1.92], [529, 1.83], [531, 1.8], [531, 1.8], [532, 1.84], [533, 1.7], [537, 1.79], [537, 1.79], [540, 1.56], [542, 1.73], [553, 1.55], [553, 1.55], [554, 1.71], [559, 1.6], [563, 1.56], [587, 1.54], [587, 1.54], [588, 1.53], [591, 1.25]]}, {"at": "q = (1/2, 1/2, 0)", "percent_of_zone": 50.0, "modes_as_cm-1_and_gruneisen_parameter": [[145, 2.9], [153, 0.4], [171, 3.24], [177, 3.13], [183, 3.11], [196, 2.49], [201, 1.83], [202, 1.34], [216, 1.93], [221, 1.95], [223, 1.58], [225, 1.99], [232, 2.03], [240, 1.64], [243, 0.99], [245, 1.41], [259, 1.22], [274, 1.63], [282, 1.49], [284, 1.38], [300, 1.25], [301, 1.57], [304, 1.4], [311, 1.45], [504, 2.16], [509, 2.08], [522, 1.91], [523, 1.92], [528, 1.85], [528, 1.93], [532, 1.89], [533, 1.87], [535, 1.8], [535, 1.72], [539, 1.8], [540, 1.71], [544, 1.59], [547, 1.74], [548, 1.8], [549, 1.69], [552, 1.58], [561, 1.68], [564, 1.54], [567, 1.61], [570, 1.63], [572, 1.54], [575, 1.55], [584, 1.29]]}, {"at": "W", "percent_of_zone": 25.0, "modes_as_cm-1_and_gruneisen_parameter": [[174, 3.08], [179, 3.3], [179, 3.3], [181, 3.69], [186, 2.98], [186, 2.48], [190, 2.44], [190, 2.44], [206, 0.52], [220, 0.65], [220, 0.65], [228, 0.63], [236, 1.36], [245, 1.43], [245, 1.43], [272, 1.64], [274, 1.72], [274, 1.72], [280, 1.32], [282, 1.77], [283, 1.63], [287, 1.47], [287, 1.47], [288, 1.5], [498, 2.16], [498, 2.16], [500, 2.16], [504, 2.23], [524, 1.89], [526, 1.85], [526, 1.87], [526, 1.77], [526, 1.77], [532, 1.87], [536, 1.8], [536, 1.8], [539, 1.76], [539, 1.76], [546, 1.58], [546, 1.55], [559, 1.57], [563, 1.6], [564, 1.47], [564, 1.64], [564, 1.64], [565, 1.63], [565, 1.63], [585, 1.25]]}]}, "structure": {"cell": {"a": 8.452}, "sites": [["Ti", "4a", 0, 0, 0], ["Ti", "24d", 0, 0.25, 0.25], ["V", "4b", 0.5, 0.5, 0.5], ["N", "8c", 0.25, 0.25, 0.25], ["N", "24e", 0.249, 0, 0]], "relaxed_in": "r²SCAN", "starting_structure": "an ordered model of a disordered alloy, made by putting other elements into a structure from the Materials Project or the Crystallography Open Database and relaxing it with the learned potential PET-OMat"}, "ground_state": {"method": "r²SCAN", "program": "dft", "energy_above_hull_meV_per_atom": 5, "magnetic_order": "ferrimagnetic"}, "notes_on_the_results": {"notes": ["As a check, a set that samples the zone more coarsely (2 special wavevectors, in supercells of up to 32 atoms) gives a mean coefficient of 7.0 × 10⁻⁶/K and a mean Grüneisen parameter of 1.80. Both sets were chosen by the learned potential PET-OMat, which gives 9.0 × 10⁻⁶/K for the mean coefficient, on a structure that the potential relaxed and DFT didn't.", "In the coarser set of wavevectors, the Grüneisen parameters of the groups of modes differ by up to 0.01, and their mean frequencies by up to 1%.", "No mode at these wavevectors has a negative Grüneisen parameter.", "In DFT the crystal has no imaginary mode at the wavevectors that were calculated for these numbers, near the volume that zero-point motion gives it. The electrons are smeared by 0.25 eV, which can hide an instability that comes from states near the Fermi level. The crystal is stable throughout the zone in the learned potential PET-OMat, on a structure that the potential relaxed and DFT didn't.", "A separate calculation of its harmonic spectrum, by frozen waves, found no imaginary mode at its own wavevectors."]}, "run_times": {"this_property": ["The learned potential PET-OMat, relaxation, and quasi-harmonic phonons in supercells (16-atom unit cell): 53 s on 4 vCPUs (AMD EPYC).", "r²SCAN single point, 8 runs (16 atoms, 7×7×7 k-mesh, spin-polarised): 18 to 22 s each on 4 vCPUs (AMD EPYC), summing to 2.7 min.", "r²SCAN single point, 56 runs (spin-polarised): from 54 s (32 atoms, 96 k-points) to 4.8 min (64 atoms, 4×4×4 k-mesh) on 16 vCPUs (AMD EPYC), summing to 2.3 h.", "Together these used 37 vCPU-hours."]}}